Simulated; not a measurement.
{"material": "amorphous Ta₅₀Hf₂₄La₂₀W₆ oxide", "family": "optical oxide films and glasses", "design": {"base": "Ta", "second": "Hf", "second_percent": 24, "third": "La", "third_percent": 20, "fourth": "W", "fourth_percent": 6}, "nominal_atomic_percent": {"Hf": 7.48, "La": 6.23, "O": 68.85, "Ta": 15.58, "W": 1.87}, "method": "One cell of this glass, which learned potentials quenched from the melt and DFT then relaxed. One cell's values scatter about the glass's. Springs kept the hot anions from pairing. So fast a quench leaves more disorder than a real glass has, and the composition may really crystallise or unmix. VASP then calculated the cells in r²SCAN+rVV10 at one k-point, without spin. A cell counts as relaxed if no force is over 0.15 eV/Å. A learned potential proposes how the ions follow a strain or a field, and directions in which it slides are pinned. That can leave one cell's modulus a fifth too high. The moduli are Voigt's averages, an upper bound. Neighbours are counted within 1.32 times the cation's usual distance to its three nearest anions, and their means are over the cations. The mean bond length averages each kind of bond's median. The formation energy is from the elements' crystals and molecules, whose runs had their own cutoff and k-meshes, with no correction. The electrons' responses are plain r²SCAN's. The spectrum is of independent electrons on a finer mesh, with the empty bands raised by HSE06's shift. Tauc's line is fitted where α is 30,000 to 200,000 per cm, and no gap is given where it ends well below the cells' lowest transitions. The index is at 633 nm, from ε∞ in a finite field, with that spectrum's dispersion.", "check_against_measurements": {"summary": "Against measurements on dense films and bulk glasses of oxides and oxynitrides, this method's mean error, and its root-mean-square error in a change, were: density 1% low and 5% (45 cases); Young's modulus 18% low and 21% (29 cases); index 1% high and 3% (34 cases); dielectric constant κ 3% low and 37% (76 cases); Tauc gap 13% low and 23% (31 cases, and 1 with no value). Over amorphous materials of all sorts, they were 1% high and 2% for 50 bond lengths, and 1% high and 13% for 53 coordination numbers. No formation energy or thermal conductivity was compared.", "properties": {"density": {"bar": "met", "least_change_taken_as_resolved": "12%"}, "Young's modulus": {"bar": "missed, with an error in a change of 21% (23% among films), against a bar of 11% and 64% for predicting no change", "least_change_taken_as_resolved": "26%"}, "refractive index": {"bar": "missed, with an error in a change of 4.1% among films, against a bar of 3.5% and 19% for predicting no change", "least_change_taken_as_resolved": "7%"}, "dielectric constant κ": {"bar": "missed, with an error in a change of 37% (45% among films), against a bar of 15% and 90% for predicting no change", "least_change_taken_as_resolved": "57%"}, "Tauc gap": {"bar": "missed, with an error in a change of 23%, against a bar of 9% and 39% for predicting no change", "least_change_taken_as_resolved": "26%"}, "mean bond length": {"bar": "missed, with an error in a change of 2.7% among films, against a bar of 2% and 22% for predicting no change", "least_change_taken_as_resolved": "4%"}, "mean coordination number": {"bar": "missed, with an error in a change of 13% (15% among films), against a bar of 10% and 69% for predicting no change", "least_change_taken_as_resolved": "17%"}}}, "atoms_in_the_cell": {"Hf": 8, "La": 6, "O": 71, "Ta": 16, "W": 2}, "density_g_per_cm3": 7.662, "youngs_modulus_gpa": 86.158, "mean_coordination": 6.094, "mean_bond_length_angstrom": 2.116, "formation_energy_ev_per_atom": -3.285, "static_dielectric_constant": 19.979, "refractive_index": 2.077, "tauc_gap_ev": 4.477, "bulk_modulus_gpa": 81.898, "shear_modulus_gpa": 32.521, "electronic_dielectric_constant": 4.155, "hse06_gap_between_levels_at_gamma_ev": 4.23, "failures": [], "structure_from_the_learned_potential": {"cubic_cell_side_angstrom": 11.324, "positions_angstrom": {"Hf": [[2.158, 1.013, 4.883], [3.818, 11.07, 7.447], [8.861, 8.63, 0.988], [1.799, 8.667, 3.062], [3.136, 4.926, 9.379], [4.687, 7.709, 9.013], [3.587, 1.374, 10.653], [6.42, 4.515, 9.84]], "La": [[7.896, 4.561, 6.253], [9.537, 2.674, 11.302], [7.212, 2.097, 3.307], [9.537, 9.681, 8.835], [0.354, 5.969, 0.433], [5.184, 8.059, 1.511]], "O": [[2.41, 11.319, 0.106], [8.41, 1.755, 7.418], [7.72, 9.404, 6.094], [3.124, 7.102, 2.694], [6.397, 8.935, 3.965], [2.856, 5.341, 0.061], [0.435, 5.334, 6.424], [5.367, 5.737, 2.69], [7.303, 2.616, 10.037], [4.556, 4.515, 5.227], [5.643, 10.657, 1.691], [4.466, 3.51, 10.419], [0.845, 7.987, 5.059], [9.978, 5.84, 4.69], [10.219, 4.879, 10.167], [6.62, 0.036, 4.009], [8.126, 4.774, 8.575], [11.071, 0.928, 0.136], [2.186, 5.689, 4.761], [0.793, 7.609, 10.178], [0.882, 9.376, 1.491], [3.055, 2.638, 0.95], [0.408, 4.349, 3.467], [3.879, 0.811, 3.702], [0.08, 0.732, 5.215], [9.468, 3.133, 5.106], [5.427, 0.682, 10.512], [0.775, 10.161, 9.538], [4.517, 7.316, 5.13], [9.593, 7.114, 11.181], [6.412, 2.8, 5.472], [1.355, 1.599, 3.034], [4.607, 8.393, 10.774], [5.607, 5.539, 0.296], [5.926, 3.235, 7.991], [9.489, 5.352, 1.887], [7.846, 0.997, 1.056], [3.149, 1.07, 8.824], [0.412, 3.59, 0.888], [1.775, 2.858, 5.564], [1.964, 11.02, 6.566], [7.743, 4.532, 3.511], [8.759, 9.613, 2.68], [1.49, 10.275, 4.256], [7.221, 6.644, 9.932], [5.756, 8.582, 7.636], [7.87, 4.567, 0.125], [10.069, 9.759, 11.168], [7.481, 7.132, 1.717], [9.521, 7.277, 8.411], [5.715, 0.403, 7.76], [7.881, 11.307, 9.626], [3.249, 3.915, 7.51], [0.492, 6.897, 2.846], [11.054, 2.611, 7.317], [0.35, 8.757, 7.379], [3.87, 1.469, 6.151], [3.662, 9.475, 2.822], [1.312, 4.248, 9.017], [3.297, 9.365, 8.521], [10.303, 11.054, 7.136], [3.136, 4.357, 2.695], [7.054, 6.64, 5.897], [4.571, 10.094, 5.61], [10.054, 9.578, 4.913], [7.317, 9.319, 0.033], [8.804, 0.59, 4.81], [2.785, 6.891, 8.66], [9.439, 2.648, 2.395], [5.881, 3.406, 1.723], [5.013, 5.695, 8.881]], "Ta": [[3.952, 5.915, 4.032], [4.782, 3.078, 6.437], [7.217, 5.291, 1.749], [1.614, 3.178, 2.22], [1.554, 8.504, 8.794], [9.935, 1.492, 6.171], [1.202, 3.799, 7.121], [6.148, 8.213, 5.817], [0.616, 10.659, 0.063], [8.187, 10.142, 4.408], [9.787, 4.211, 3.327], [6.726, 11.134, 0.263], [4.3, 4.29, 1.065], [7.037, 1.369, 8.633], [4.859, 10.586, 3.802], [0.27, 10.057, 5.818]], "W": [[0.453, 6.26, 4.609], [8.96, 6.153, 9.654]]}}, "structure_relaxed_by_dft": {"cubic_cell_side_angstrom": 11.301, "positions_angstrom": {"Hf": [[2.15, 0.995, 4.856], [3.807, 11.025, 7.427], [8.855, 8.633, 0.975], [1.804, 8.656, 3.036], [3.126, 4.921, 9.353], [4.705, 7.682, 9.007], [3.563, 1.38, 10.629], [6.381, 4.498, 9.833]], "La": [[7.819, 4.557, 6.24], [9.515, 2.681, 0.024], [7.182, 2.084, 3.291], [9.454, 9.652, 8.75], [0.352, 5.944, 0.41], [5.19, 8.043, 1.504]], "O": [[2.399, 11.294, 0.108], [8.4, 1.731, 7.426], [7.732, 9.404, 6.102], [3.153, 7.083, 2.705], [6.407, 8.926, 3.956], [2.85, 5.325, 0.073], [0.389, 5.303, 6.387], [5.408, 5.742, 2.716], [7.283, 2.612, 10.051], [4.582, 4.516, 5.266], [5.643, 10.663, 1.709], [4.454, 3.505, 10.403], [0.875, 7.993, 5.035], [9.95, 5.873, 4.641], [10.171, 4.846, 10.129], [6.603, 0.05, 4.042], [8.058, 4.771, 8.556], [11.035, 0.928, 0.108], [2.2, 5.693, 4.786], [0.802, 7.593, 10.16], [0.84, 9.339, 1.471], [3.064, 2.637, 0.97], [0.418, 4.345, 3.475], [3.875, 0.827, 3.671], [0.081, 0.722, 5.189], [9.465, 3.155, 5.147], [5.399, 0.683, 10.48], [0.805, 10.146, 9.493], [4.505, 7.316, 5.158], [9.558, 7.08, 11.182], [6.387, 2.75, 5.468], [1.335, 1.574, 3.011], [4.545, 8.373, 10.762], [5.592, 5.558, 0.303], [5.906, 3.189, 7.999], [9.436, 5.277, 1.876], [7.833, 1.004, 1.056], [3.142, 1.075, 8.793], [0.429, 3.572, 0.896], [1.773, 2.859, 5.524], [1.969, 10.969, 6.534], [7.73, 4.504, 3.526], [8.739, 9.649, 2.641], [1.494, 10.267, 4.208], [7.165, 6.694, 9.874], [5.767, 8.613, 7.654], [7.86, 4.64, 0.069], [10.025, 9.742, 11.075], [7.495, 7.143, 1.726], [9.505, 7.258, 8.419], [5.696, 0.411, 7.717], [7.835, 11.28, 9.624], [3.236, 3.881, 7.501], [0.536, 6.868, 2.824], [11.074, 2.55, 7.326], [0.35, 8.722, 7.34], [3.84, 1.432, 6.122], [3.651, 9.459, 2.785], [1.295, 4.259, 8.992], [3.309, 9.323, 8.49], [10.293, 11.011, 7.105], [3.174, 4.332, 2.732], [7.031, 6.652, 5.922], [4.574, 10.066, 5.594], [10.029, 9.545, 4.878], [7.276, 9.285, 0.043], [8.794, 0.609, 4.797], [2.798, 6.866, 8.649], [9.439, 2.603, 2.452], [5.911, 3.425, 1.69], [5.001, 5.661, 8.841]], "Ta": [[3.97, 5.906, 4.047], [4.76, 3.033, 6.439], [7.236, 5.299, 1.754], [1.622, 3.173, 2.247], [1.557, 8.483, 8.759], [9.918, 1.481, 6.163], [1.201, 3.781, 7.101], [6.132, 8.237, 5.829], [0.6, 10.63, 0.038], [8.175, 10.129, 4.392], [9.766, 4.182, 3.372], [6.72, 11.118, 0.247], [4.296, 4.294, 1.075], [6.997, 1.387, 8.622], [4.85, 10.57, 3.772], [0.278, 10.018, 5.781]], "W": [[0.46, 6.258, 4.604], [8.904, 6.138, 9.658]]}}, "run_times": ["melt and quench on the learned potential PET-MAD-S 1.6 (with VASP's single points, to correct its pressure), 6 runs (99 to 103 atoms): 8,331 to 12,236 s each on 4 vCPUs (AMD EPYC, Intel Xeon).", "r²SCAN+rVV10 relaxation in VASP, 6 runs (99 to 103 atoms): 884 to 3,566 s each on 16 vCPUs (AMD EPYC, Intel Xeon).", "r²SCAN response to a field in VASP, 4 runs (99 to 103 atoms): 3,490 to 5,234 s each on 16 vCPUs (AMD EPYC).", "r²SCAN+rVV10 force constants in VASP, 4 runs (99 to 103 atoms): 1,053 to 2,191 s each on 16 vCPUs (AMD EPYC).", "r²SCAN+rVV10 elastic constants in VASP, 6 runs (99 to 103 atoms): 1,412 to 3,315 s each on 16 vCPUs (AMD EPYC).", "HSE06 levels in VASP, 4 runs (99 to 103 atoms): 415 to 577 s each on 16 vCPUs (AMD EPYC, Intel Xeon).", "r²SCAN optical spectrum in VASP, 4 runs (99 to 103 atoms): 941 to 1,799 s each on 16 vCPUs (AMD EPYC, Intel Xeon)."]}